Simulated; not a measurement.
{"series": "A free film of rutile (P4₂/mnm) TiO2 with (001) faces, 10 layers of cations thick, in a 2×2 cell, at its crystal's own lattice, with n × (NH3 taken up) on each face of the cell", "what_changes": "the number n", "about": "These values are gathered from the members' own records, and the series may have further members that aren't given here. A pair of members is compared in the methods that have both. The methods disagree on it if two put it in opposite orders, each by more than any stated margin, and it's otherwise too close to tell if one is within that margin. Signs are counted likewise. A percentage is null where the mean size is within the margin. Agreement between methods doesn't show that they're right.", "quantities": [{"quantity": "the mean surface energy of its two faces, against free NH3 at 0 K, in J/m²", "methods_and_checks": ["Single points, in VASP unless another code is named, on r²SCAN+rVV10 structures that the learned potential PET-MAD searched, at 0 K with static nuclei. One-shot HSE06 is HSE06's energy and levels on r²SCAN+rVV10's orbitals, without self-consistency. r²SCAN+rVV10's adsorption energies of water, with no vibrations, against 10 heats measured on oxides' powders: 39% off on average (our mark is 25%), and 10 are too large in size; the changes between them are 59% off (mark 50%), and 26 of 33 go the right way. This missed our marks. r²SCAN+rVV10's adsorption energies of water and ammonia, with no vibrations, against 6 from thermal desorption off single faces of TiO2 and MgO: 24% off on average (our mark is 25%), and 5 are too large in size; the changes between them are 40% off (mark 50%), and 6 of 6 go the right way. This met our marks. r²SCAN+rVV10's surface energies with water, against 7 measured on powders: 62% off on average (our mark is 25%), and 0 are too large in size; the changes between them are 92% off (mark 50%), and 13 of 17 go the right way. This missed our marks. A search with twice the effort, from another seed, found a lower form, by over 0.02 J/m², in 3 of 34 films with an ending or moved ions that keep their phase. The largest gain was 0.09 J/m², or 8% of their mean surface energy. The records give the forms so found, but a film with no such start may have missed as much."], "members": [{"member": "n = 2", "r²SCAN+rVV10": 1.168, "r²SCAN": 0.983, "PBEsol": 0.86, "LDA": 1.012, "one-shot HSE06": 0.882}, {"member": "n = 4", "r²SCAN+rVV10": 0.658, "r²SCAN": 0.544, "PBEsol": 0.421, "LDA": 0.413, "one-shot HSE06": 0.52}], "agreement": {"margin": 0.02, "all methods": {"on_each_member's_sign": {"agree": 2, "disagree": 0}, "on_each_pair's_order": {"agree": 1, "disagree": 0}}, "r²SCAN against r²SCAN+rVV10": {"on_each_member's_sign": {"agree": 2, "disagree": 0}, "on_each_pair's_order": {"agree": 1, "disagree": 0}, "mean_difference": -0.149, "mean_absolute_difference_as_percent_of_the_mean_size": 16.4, "mean_absolute_difference_in_changes_between_members_as_percent_of_their_mean_size": 13.9}, "PBEsol against r²SCAN+rVV10": {"on_each_member's_sign": {"agree": 2, "disagree": 0}, "on_each_pair's_order": {"agree": 1, "disagree": 0}, "mean_difference": -0.272, "mean_absolute_difference_as_percent_of_the_mean_size": 29.8, "mean_absolute_difference_in_changes_between_members_as_percent_of_their_mean_size": 13.9}, "LDA against r²SCAN+rVV10": {"on_each_member's_sign": {"agree": 2, "disagree": 0}, "on_each_pair's_order": {"agree": 1, "disagree": 0}, "mean_difference": -0.2, "mean_absolute_difference_as_percent_of_the_mean_size": 22.0, "mean_absolute_difference_in_changes_between_members_as_percent_of_their_mean_size": 17.5}, "one-shot HSE06 against r²SCAN+rVV10": {"on_each_member's_sign": {"agree": 2, "disagree": 0}, "on_each_pair's_order": {"agree": 1, "disagree": 0}, "mean_difference": -0.212, "mean_absolute_difference_as_percent_of_the_mean_size": 23.2, "mean_absolute_difference_in_changes_between_members_as_percent_of_their_mean_size": 29.0}}}, {"quantity": "the film's energy over the compound's usual crystal, against free NH3 at 0 K, in meV per cation", "methods_and_checks": ["Single points, in VASP unless another code is named, on r²SCAN+rVV10 structures that the learned potential PET-MAD searched, at 0 K with static nuclei. One-shot HSE06 is HSE06's energy and levels on r²SCAN+rVV10's orbitals, without self-consistency. r²SCAN+rVV10's adsorption energies of water, with no vibrations, against 10 heats measured on oxides' powders: 39% off on average (our mark is 25%), and 10 are too large in size; the changes between them are 59% off (mark 50%), and 26 of 33 go the right way. This missed our marks. r²SCAN+rVV10's adsorption energies of water and ammonia, with no vibrations, against 6 from thermal desorption off single faces of TiO2 and MgO: 24% off on average (our mark is 25%), and 5 are too large in size; the changes between them are 40% off (mark 50%), and 6 of 6 go the right way. This met our marks. r²SCAN+rVV10's surface energies with water, against 7 measured on powders: 62% off on average (our mark is 25%), and 0 are too large in size; the changes between them are 92% off (mark 50%), and 13 of 17 go the right way. This missed our marks. A search with twice the effort, from another seed, found a lower form, by over 0.02 J/m², in 3 of 34 films with an ending or moved ions that keep their phase. The largest gain was 0.09 J/m², or 8% of their mean surface energy. The records give the forms so found, but a film with no such start may have missed as much."], "members": [{"member": "n = 2", "r²SCAN+rVV10": 306.5, "r²SCAN": 257.8, "PBEsol": 225.5, "LDA": 265.5, "one-shot HSE06": 231.4}, {"member": "n = 4", "r²SCAN+rVV10": 172.5, "r²SCAN": 142.6, "PBEsol": 110.5, "LDA": 108.4, "one-shot HSE06": 136.5}], "agreement": {"margin": 3.0, "all methods": {"on_each_member's_sign": {"agree": 2, "disagree": 0}, "on_each_pair's_order": {"agree": 1, "disagree": 0}}, "r²SCAN against r²SCAN+rVV10": {"on_each_member's_sign": {"agree": 2, "disagree": 0}, "on_each_pair's_order": {"agree": 1, "disagree": 0}, "mean_difference": -39.3, "mean_absolute_difference_as_percent_of_the_mean_size": 16.4, "mean_absolute_difference_in_changes_between_members_as_percent_of_their_mean_size": 14.0}, "PBEsol against r²SCAN+rVV10": {"on_each_member's_sign": {"agree": 2, "disagree": 0}, "on_each_pair's_order": {"agree": 1, "disagree": 0}, "mean_difference": -71.5, "mean_absolute_difference_as_percent_of_the_mean_size": 29.9, "mean_absolute_difference_in_changes_between_members_as_percent_of_their_mean_size": 14.2}, "LDA against r²SCAN+rVV10": {"on_each_member's_sign": {"agree": 2, "disagree": 0}, "on_each_pair's_order": {"agree": 1, "disagree": 0}, "mean_difference": -52.5, "mean_absolute_difference_as_percent_of_the_mean_size": 21.9, "mean_absolute_difference_in_changes_between_members_as_percent_of_their_mean_size": 17.2}, "one-shot HSE06 against r²SCAN+rVV10": {"on_each_member's_sign": {"agree": 2, "disagree": 0}, "on_each_pair's_order": {"agree": 1, "disagree": 0}, "mean_difference": -55.5, "mean_absolute_difference_as_percent_of_the_mean_size": 23.2, "mean_absolute_difference_in_changes_between_members_as_percent_of_their_mean_size": 29.2}}}, {"quantity": "the film's gap, in eV", "methods_and_checks": ["Single points, in VASP unless another code is named, on r²SCAN+rVV10 structures that the learned potential PET-MAD searched, at 0 K with static nuclei. One-shot HSE06 is HSE06's energy and levels on r²SCAN+rVV10's orbitals, without self-consistency. The crystals' ionisation energies in HSE06, one-shot or self-consistent, against 9 from photoemission on oxides and GaN: 7% off on average (our mark is 10%), and 3 are too large in size; the changes between them are 71% off (mark 50%), and 24 of 27 go the right way. This missed our marks. A search with twice the effort, from another seed, found a lower form, by over 0.02 J/m², in 3 of 34 films with an ending or moved ions that keep their phase. The largest gain was 0.09 J/m², or 8% of their mean surface energy. The records give the forms so found, but a film with no such start may have missed as much. With hydrogen on the faces, the levels depend on which of several nearly tied arrangements is lowest. In 33 of our first 94 watered films with several forms, those within 0.1 eV of each other differed by over 0.5 eV in the vacuum's step, and by up to 1.9 eV, or 30% of an ionisation energy. One-shot gaps are wider than self-consistent ones by 10% in TiO2, 32% in CeO2, and within 5% of them in our other compounds that had both."], "members": [{"member": "n = 2", "r²SCAN+rVV10": 2.43, "one-shot HSE06": 4.03}, {"member": "n = 4", "r²SCAN+rVV10": 2.59, "one-shot HSE06": 4.15}], "agreement": {"margin": 0.05, "one-shot HSE06 against r²SCAN+rVV10": {"on_each_member's_sign": {"agree": 2, "disagree": 0}, "on_each_pair's_order": {"agree": 1, "disagree": 0}, "mean_difference": 1.58, "mean_absolute_difference_as_percent_of_the_mean_size": 62.9, "mean_absolute_difference_in_changes_between_members_as_percent_of_their_mean_size": 25.0}}}, {"quantity": "the crystal's ionisation energy through the film's faces, as their mean, in eV", "methods_and_checks": ["Single points, in VASP unless another code is named, on r²SCAN+rVV10 structures that the learned potential PET-MAD searched, at 0 K with static nuclei. One-shot HSE06 is HSE06's energy and levels on r²SCAN+rVV10's orbitals, without self-consistency. The crystals' ionisation energies in HSE06, one-shot or self-consistent, against 9 from photoemission on oxides and GaN: 7% off on average (our mark is 10%), and 3 are too large in size; the changes between them are 71% off (mark 50%), and 24 of 27 go the right way. This missed our marks. A search with twice the effort, from another seed, found a lower form, by over 0.02 J/m², in 3 of 34 films with an ending or moved ions that keep their phase. The largest gain was 0.09 J/m², or 8% of their mean surface energy. The records give the forms so found, but a film with no such start may have missed as much. With hydrogen on the faces, the levels depend on which of several nearly tied arrangements is lowest. In 33 of our first 94 watered films with several forms, those within 0.1 eV of each other differed by over 0.5 eV in the vacuum's step, and by up to 1.9 eV, or 30% of an ionisation energy. One-shot gaps are wider than self-consistent ones by 10% in TiO2, 32% in CeO2, and within 5% of them in our other compounds that had both."], "members": [{"member": "n = 2", "r²SCAN+rVV10": 5.36, "one-shot HSE06": 6.04}, {"member": "n = 4", "r²SCAN+rVV10": 3.41, "one-shot HSE06": 4.09}], "agreement": {"margin": 0.05, "one-shot HSE06 against r²SCAN+rVV10": {"on_each_member's_sign": {"agree": 2, "disagree": 0}, "on_each_pair's_order": {"agree": 1, "disagree": 0}, "mean_difference": 0.68, "mean_absolute_difference_as_percent_of_the_mean_size": 15.5, "mean_absolute_difference_in_changes_between_members_as_percent_of_their_mean_size": 0.0}}}, {"quantity": "the energy of the change from the bare film, against free NH3 at 0 K, in eV for each (NH3 taken up)", "methods_and_checks": ["Single points, in VASP unless another code is named, on r²SCAN+rVV10 structures that the learned potential PET-MAD searched, at 0 K with static nuclei. One-shot HSE06 is HSE06's energy and levels on r²SCAN+rVV10's orbitals, without self-consistency. r²SCAN+rVV10's adsorption energies of water, with no vibrations, against 10 heats measured on oxides' powders: 39% off on average (our mark is 25%), and 10 are too large in size; the changes between them are 59% off (mark 50%), and 26 of 33 go the right way. This missed our marks. r²SCAN+rVV10's adsorption energies of water and ammonia, with no vibrations, against 6 from thermal desorption off single faces of TiO2 and MgO: 24% off on average (our mark is 25%), and 5 are too large in size; the changes between them are 40% off (mark 50%), and 6 of 6 go the right way. This met our marks. r²SCAN+rVV10's surface energies with water, against 7 measured on powders: 62% off on average (our mark is 25%), and 0 are too large in size; the changes between them are 92% off (mark 50%), and 13 of 17 go the right way. This missed our marks. A search with twice the effort, from another seed, found a lower form, by over 0.02 J/m², in 3 of 34 films with an ending or moved ions that keep their phase. The largest gain was 0.09 J/m², or 8% of their mean surface energy. The records give the forms so found, but a film with no such start may have missed as much."], "members": [{"member": "n = 2", "r²SCAN+rVV10": -1.314, "r²SCAN": -1.185, "PBEsol": -1.187, "LDA": -1.511, "one-shot HSE06": -1.136}, {"member": "n = 4", "r²SCAN+rVV10": -1.327, "r²SCAN": -1.169, "PBEsol": -1.169, "LDA": -1.541, "one-shot HSE06": -1.042}], "agreement": {"margin": 0.03, "all methods": {"on_each_member's_sign": {"agree": 2, "disagree": 0}, "on_each_pair's_order": {"agree": 0, "disagree": 0, "too_close_to_tell": 1}}, "r²SCAN against r²SCAN+rVV10": {"on_each_member's_sign": {"agree": 2, "disagree": 0}, "on_each_pair's_order": {"agree": 0, "disagree": 0, "too_close_to_tell": 1}, "mean_difference": 0.143, "mean_absolute_difference_as_percent_of_the_mean_size": 10.9, "mean_absolute_difference_in_changes_between_members_as_percent_of_their_mean_size": null}, "PBEsol against r²SCAN+rVV10": {"on_each_member's_sign": {"agree": 2, "disagree": 0}, "on_each_pair's_order": {"agree": 0, "disagree": 0, "too_close_to_tell": 1}, "mean_difference": 0.142, "mean_absolute_difference_as_percent_of_the_mean_size": 10.8, "mean_absolute_difference_in_changes_between_members_as_percent_of_their_mean_size": null}, "LDA against r²SCAN+rVV10": {"on_each_member's_sign": {"agree": 2, "disagree": 0}, "on_each_pair's_order": {"agree": 0, "disagree": 0, "too_close_to_tell": 1}, "mean_difference": -0.205, "mean_absolute_difference_as_percent_of_the_mean_size": 15.6, "mean_absolute_difference_in_changes_between_members_as_percent_of_their_mean_size": null}, "one-shot HSE06 against r²SCAN+rVV10": {"on_each_member's_sign": {"agree": 2, "disagree": 0}, "on_each_pair's_order": {"agree": 0, "disagree": 0, "too_close_to_tell": 1}, "mean_difference": 0.232, "mean_absolute_difference_as_percent_of_the_mean_size": 17.5, "mean_absolute_difference_in_changes_between_members_as_percent_of_their_mean_size": null}}}, {"quantity": "the mean surface stress, in N/m", "methods_and_checks": ["Single points, in VASP unless another code is named, on r²SCAN+rVV10 structures that the learned potential PET-MAD searched, at 0 K with static nuclei. One-shot HSE06 is HSE06's energy and levels on r²SCAN+rVV10's orbitals, without self-consistency. It hasn't been checked against measurements. A search with twice the effort, from another seed, found a lower form, by over 0.02 J/m², in 3 of 34 films with an ending or moved ions that keep their phase. The largest gain was 0.09 J/m², or 8% of their mean surface energy. The records give the forms so found, but a film with no such start may have missed as much."], "members": [{"member": "n = 2", "r²SCAN+rVV10": 0.3}, {"member": "n = 4", "r²SCAN+rVV10": -0.06}]}]}